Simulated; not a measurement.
{"formula": "Co9Se8", "space_group": "Fm-3m", "property": "electric field gradients and quadrupole couplings", "method": {"name": "r²SCAN", "program": "dft", "known_error": "In our tests on 74 crystals, none a known magnet or with a U, 83 quadrupole couplings lay typically 10% from the measured ones, but small ones can be far off, and in four salts with nearly degenerate d orbitals Fe's Mössbauer splittings were mostly 1.6 to 3 times too large."}, "notes": ["The gradients are for atoms at rest. Vzz is the tensor's principal value of largest size. A coupling is the size of eQVzz/h, for the isotope's tabulated quadrupole moment Q (Stone, IAEA, INDC(NDS)-0833, 2021). A site's number counts its element's sites in the structure's order.", "The remaining notes are on the crystal's structure and ground state.", "r²SCAN can give a metal moments that are too large, or that the real one lacks, and can choose the wrong order.", "r²SCAN puts the magnetic metals Cr, Fe and Co too low in energy beside many of their compounds, so this crystal's energy above the hull may be too high."], "caution": "Some of these results are doubtful; see the notes after them.", "values": {"sites": {"Co1": {"Vzz_1e21_V_per_m2": -0.46, "asymmetry": 0.41, "Vzz_axis": "along ⟨100⟩ (towards a neighbouring Se)", "isotope": "59Co", "quadrupole_coupling_size_MHz": 4.71, "highest_NQR_line_MHz": 0.993}, "Co2": {"Vzz_1e21_V_per_m2": 1.58, "asymmetry": 0.2, "isotope": "59Co", "quadrupole_coupling_size_MHz": 16.1, "highest_NQR_line_MHz": 3.43}, "Se1": {"Vzz_1e21_V_per_m2": -3.16, "asymmetry": 0.51}, "Se2": {"Vzz_1e21_V_per_m2": -2.49, "asymmetry": 0.55}}}, "structure": {"cell": {"a": 10.42}, "sites": [["Co", "4a", 0, 0, 0], ["Co", "32f", 0.378, 0.378, 0.378], ["Se", "8c", 0.25, 0.25, 0.25], ["Se", "24e", 0.2358, 0, 0]], "relaxed_in": "r²SCAN", "starting_structure": "a calculated one from the Materials Project"}, "ground_state": {"method": "r²SCAN", "program": "dft", "energy_above_hull_meV_per_atom": 88, "magnetic_order": "ferrimagnetic", "kind_of_order_is_decided_in_this_method": false}, "notes_on_the_results": {"notes": ["By Löwdin's projections, Co1's d orbitals hold 7.88 electrons, and dxy + dx²−y² − (dxz + dyz)/2 − dz² is +0.01, with z along the axis of Vzz; Co2's d orbitals hold 7.89 electrons, and dxy + dx²−y² − (dxz + dyz)/2 − dz² is +0.04, with z along the axis of Vzz. These counts move charge from anions to cations, so they compare only between sites with like neighbours, and to about 0.03 electron. A positive imbalance makes Vzz more positive, but uneven p orbitals, which aren't counted, often outweigh it.", "The structure's symmetry would allow no gradient at Co1, but the magnetic order, or a distortion too slight to be shown, breaks that symmetry.", "At Se1 and Se2, a coarser mesh of k-points may change the gradient by up to a quarter, or by 0.04 × 10²¹ V/m² where it is small.", "The gradients are those of the magnetic state, whose order, uneven filling of the orbitals or slight distortion can give a site a gradient or an asymmetry that the structure's symmetry forbids. Where it makes a site's atoms differ, the largest is given. Vzz runs from −1.11 to +1.58 at Co2 and from −2.49 to +0.02 at Se2. An NQR line leaves out the hyperfine field of that order, which would split it.", "The remaining notes are on the crystal's structure and ground state.", "The magnetic order is undecided, since the lowest states are too close to rank with confidence.", "In its magnetic order, a distortion strains the crystal by up to 0.5% and shifts atoms by up to 0.02 Å, which is averaged out in the structure that is given."]}, "run_times": {"this_property": ["r²SCAN single point with electric field gradients, 2 runs (17 atoms, spin-polarised): 1.8 min (300 k-points) and 2.5 min (9×9×9 k-mesh) on 16 vCPUs (AMD EPYC).", "r²SCAN single point (17 atoms, 300 k-points, spin-polarised): 1.8 min on 16 vCPUs (AMD EPYC).", "Together these used 97 vCPU-minutes."]}}